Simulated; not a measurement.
{"formula": "Ca2LaMg2", "space_group": "Cmcm", "property": "a calculation that gave no result", "of": {"calculation": "magnetocrystalline anisotropy", "settings": {"functional": "r2SCAN", "self-consistent": false}}, "method": {"name": "magnetocrystalline anisotropy, for the crystal as relaxed in r²SCAN", "program": "dft"}, "notes": ["The remaining notes are on the crystal's structure and ground state.", "r²SCAN can give a metal moments that are too large, or that the real one lacks, and can choose the wrong order."], "caution": "The crystal's structure or ground state is in some doubt; see the notes after the results.", "structure": {"cell": {"a": 3.914, "b": 29.838, "c": 5.766}, "sites": [["Ca", "4c", 0, 0.0446, 0.25], ["Ca", "4c", 0, 0.2315, 0.25], ["La", "4c", 0, 0.8535, 0.25], ["Mg", "4c", 0, 0.4478, 0.25], ["Mg", "4c", 0, 0.6363, 0.25]], "relaxed_in": "r²SCAN", "starting_structure": "a calculated one from the Alexandria database"}, "ground_state": {"method": "r²SCAN", "program": "dft", "energy_above_hull_meV_per_atom": 54, "magnetic_order": "ferromagnetic", "kind_of_order_is_decided_in_this_method": false}, "notes_on_the_results": {"notes": ["The anisotropy is not settled, since the spins' response to spin–orbit coupling could not be solved.", "The remaining notes are on the crystal's structure and ground state.", "The magnetic order is undecided, since a rougher run with opposed spins, which are slight within the atomic spheres, ended near or below parallel spins and wasn't followed up."]}, "run_times": {"this_calculation": ["r²SCAN single point with force-theorem magnetic anisotropy, stopped by an error (10 atoms, 200 k-points, spin-polarised): 2.0 min on 16 vCPUs (Intel Xeon)."]}}